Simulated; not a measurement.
{"formula": "LaYCo6", "space_group": "R3m", "property": "band gap", "method": {"name": "HSE06, without phonons or spin–orbit coupling", "program": "dft", "known_error": "In our tests HSE06 closed several narrow gaps, of up to 0.3 eV, and an optical one of 0.75 eV. A zero can also be false where the real crystal has a lower symmetry."}, "notes": ["The remaining notes are on the crystal's structure and ground state.", "r²SCAN puts the magnetic metals Cr, Fe and Co too low in energy beside many of their compounds, so one that has been made can seem unstable, most of all where that element is among its competing phases.", "r²SCAN can give a metal moments that are too large, or that the real one lacks, and can choose the wrong order."], "structure": {"cell": {"a": 5.087, "c": 49.01}, "sites": [["La", "3a", 0, 0, 0], ["La", "3a", 0, 0, 0.1427], ["La", "3a", 0, 0, 0.5], ["Y", "3a", 0, 0, 0.0709], ["Y", "3a", 0, 0, 0.5721], ["Y", "3a", 0, 0, 0.6423], ["Co", "3a", 0, 0, 0.2353], ["Co", "3a", 0, 0, 0.3212], ["Co", "3a", 0, 0, 0.4074], ["Co", "3a", 0, 0, 0.7339], ["Co", "3a", 0, 0, 0.8213], ["Co", "3a", 0, 0, 0.9089], ["Co", "9b", 0.1565, 0.8435, 0.8667], ["Co", "9b", 0.1575, 0.8425, 0.3651], ["Co", "9b", 0.1767, 0.8233, 0.4426], ["Co", "9b", 0.1762, 0.8238, 0.9442]], "relaxed_in": "r²SCAN", "starting_structure": "a guess, made by putting other elements into another crystal's structure, and relaxing or resizing it with learned potentials"}, "values": {"band_gap_eV": 0.0}, "ground_state": {"method": "r²SCAN", "program": "dft", "energy_above_hull_meV_per_atom": 82, "band_gap_eV": 0.0, "magnetic_order": "ferromagnetic"}, "notes_on_the_results": {"notes": ["Neither spin has a gap at the Fermi level in HSE06."]}, "run_times": {"this_property": ["HSE06 single point with band energies (24 atoms, 49 k-points, bands at 14 k-points, spin-polarised): 14 min on 32 vCPUs (Intel Xeon).", "HSE06 single point (24 atoms, 49 k-points, spin-polarised): 10 min on 16 vCPUs (Intel Xeon).", "Together these used 10 vCPU-hours."]}}